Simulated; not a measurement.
{"formula": "YVO4", "space_group": "I4_1/amd", "property": "relaxed structure and ground state", "method": {"name": "PBE", "program": "dft", "in_general": "The crystal is relaxed with density functional theory in a plane-wave PAW code, using PBE, a GGA functional, with spin. DFT starts from a learned potential's guess (PET-MAD or PET-OMat) where that lies near the starting structure, and from the starting structure too where the guess goes far. A few collinear magnetic orders are tried wherever a moment survives, and the relaxation keeps the starting symmetry unless such an order lowers it. All this is at 0 K, for perfectly ordered crystals, without zero-point energy, spin–orbit coupling, a Hubbard U or long-range dispersion forces."}, "values": {"volume_Å3_per_atom": 13.6, "density_g_per_cm3": 4.15, "formation_energy_eV_per_atom": -3.046, "band_gap_eV": 2.9, "least_direct_gap_eV": 2.9, "magnetic_order": "none"}, "structure": {"origin_choice": 2, "cell": {"a": 7.191, "c": 6.312}, "sites": [["Y", "4a", 0, 0.75, 0.125], ["V", "4b", 0, 0.25, 0.375], ["O", "16h", 0, 0.066, 0.2011]], "relaxed_in": "PBE", "starting_structure": "a measured one from the Crystallography Open Database", "before_relaxation": {"space_group": "I4_1/amd", "origin_choice": 2, "cell": {"a": 7.118, "c": 6.289}, "sites": [["Y", "4a", 0, 0.75, 0.125], ["V", "4b", 0, 0.25, 0.375], ["O", "16h", 0, 0.0658, 0.2008]]}}, "measured": ["Measured at an unlisted temperature: a = 7.118 Å and c = 6.289 Å (Chakoumakos et al., Journal of Solid State Chemistry, 1994; COD 9009764). The relaxed volume is 2.4% larger. In the measured cell, the relaxed fractional coordinates put every atom within 0.01 Å of its measured place."], "notes_on_the_results": {"notes": ["Relaxed YVO₄: space group I4_1/amd, 12 atoms in the primitive cell, 13.60 Å³ per atom, 4.15 g/cm³", "Neighbours: Y has 8 O (4 at 2.32 and 4 at 2.45 Å) [distorted YO₈ triangular dodecahedron]. V has 4 O at 1.72 Å [VO₄ tetrahedron, angles 101 to 114°]. O has 1 V at 1.72 Å and 2 Y at 2.32 and 2.45 Å. The shortest Y–V distance is 3.16 Å, Y–Y 3.93 Å and V–V 3.93 Å.", "Formation energy: −3.046 eV per atom, from hcp Y (space group P6_3/mmc), bcc V (space group Im-3m) and O₂ molecules.", "Magnetism: no moments survive from a start with parallel spins.", "Band gap (PBE): 2.90 eV, direct, at Γ."]}, "run_times": {"this_calculation": ["PBE single point, 2 runs (12 atoms): 4 s (4×4×4 k-mesh, spin-polarised) and 5 s (256 k-points) on 4 vCPUs (AMD EPYC).", "PBE relaxation (12 atoms, 4×4×4 k-mesh, 6 steps): 19 s on 4 vCPUs (AMD EPYC).", "PBE single point with band energies, 3 runs (12 atoms, 4×4×4 k-mesh): from 3 s (bands at 9 k-points) to 4 s (bands at 60 k-points) on 4 vCPUs, summing to 10 s.", "Together these used 2.5 vCPU-minutes."]}}